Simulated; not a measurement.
{"formula": "Cs2Np2ZrSe6", "space_group": "C2/m", "property": "band gap", "method": {"name": "HSE06, without phonons or spin–orbit coupling", "program": "dft", "known_error": "We have no test on such magnets, and in our tests on four magnetic dioxides of actinides HSE06 missed the measured gap by 0.3 eV on average."}, "notes": ["The least direct gap is taken within one spin.", "HSE06 with spin–orbit coupling isn't set up here for magnets.", "Spin–orbit coupling, which is left out, splits a partly filled f shell, and may change this gap markedly.", "Coordinates of k are in the reciprocal axes of the conventional cell.", "The remaining notes are on the crystal's structure and ground state.", "A partly filled 5f shell has several states in r²SCAN, and a calculation can end in one that is up to 0.1 eV per atom above the lowest, with another gap and another ranking of the magnetic orders.", "The ground state's moments on neptunium are the spins alone, without the orbital moments that spin–orbit coupling brings. The real moments on neptunium, and their order, may be quite different, or they may vanish.", "r²SCAN puts the filled 5f levels of neptunium too high and the empty ones too low, so the real gap may be much wider than r²SCAN's.", "The ground state's two gaps alone don't show whether spin–orbit coupling has inverted the bands.", "r²SCAN+rVV10 can choose the wrong magnetic order, or give one to a crystal that really has none."], "caution": "The crystal's structure or ground state is in some doubt; see the notes after the results.", "structure": {"cell": {"a": 7.214, "b": 12.397, "c": 8.8, "beta": 106.37}, "sites": [["Cs", "4g", 0, 0.1711, 0], ["Np", "4h", 0, 0.3333, 0.5], ["Zr", "2c", 0, 0, 0.5], ["Se", "4i", 0.2482, 0, 0.3168], ["Se", "8j", 0.2207, 0.1556, 0.6845]], "relaxed_in": "r²SCAN+rVV10", "starting_structure": "a calculated one from the Alexandria database"}, "values": {"band_gap_eV": 1.05, "gap_type": "indirect", "valence_top_at": "Γ", "conduction_bottom_at": "zone-boundary point k = (0, 1, 0)", "least_direct_gap_eV": 1.49, "least_direct_gap_at": "zone-boundary point k = (0, 1, 0)", "band_gap_with_spin_orbit_eV": null}, "ground_state": {"method": "r²SCAN+rVV10", "program": "dft", "energy_above_hull_meV_per_atom": null, "band_gap_eV": 0.38, "band_gap_with_spin_orbit_eV": 0.25, "magnetic_order": "ferromagnetic", "kind_of_order_is_decided_in_this_method": false}, "notes_on_the_results": {"notes": ["Both edges belong to the majority spin.", "The remaining notes are on the crystal's structure and ground state.", "The magnetic order is undecided, since the lowest states are too close to rank with confidence.", "A run with spin–orbit coupling can settle in several states, so it was started both afresh and from the saved density of a run without the coupling. The start from the density gives the values with the coupling, since it ended 22 meV per Np atom below the fresh start, which had a gap of 0.21 eV. These starts can't rule out a still lower state. Each run that read the density was on the DFT code, and its time includes a repeat of the run that saved it."]}, "run_times": {"this_property": ["HSE06 single point with band energies, 2 runs (11 atoms, 3×3×3 k-mesh, bands at 8 k-points, spin-polarised): 8.4 to 31 min each on 16 vCPUs (Intel Xeon).", "PBEsol+U single point, with its SCF unconverged (11 atoms, 8 k-points, spin-polarised): 91 s on 4 vCPUs (Intel Xeon).", "PBEsol+U single point, 2 runs (11 atoms, 8 k-points, spin-polarised): 20 s to 3.4 min each on 4 vCPUs (Intel Xeon).", "PBEsol+U search for the lowest filling of the orbitals (11 atoms, 8 k-points, spin-polarised, light settings): 2.4 min on 4 vCPUs (Intel Xeon).", "Together these used 11 vCPU-hours."]}}